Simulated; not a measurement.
{"formula": "KMgAs", "space_group": "P4/nmm", "property": "lattice thermal conductivity", "of": {"temperature_K": 600}, "method": {"name": "the phonons' Boltzmann equation with three-phonon, four-phonon and isotope scattering, and wave-like tunnelling between branches, on forces from r²SCAN+rVV10", "program": "The DFT code, phono3py 4.13 and FourPhonon 1.3, with our own scripts for the force constants", "known_error": "In our test of r²SCAN near 300 K on 44 crystals that are bonded in three dimensions, it lay typically 13% above single crystals' measured values and 50% above polycrystals', and one in ten was off by a factor of 2."}, "notes": ["The crystal is taken as perfectly ordered, and any mixing of its elements on one kind of site, as in a solid solution, would usually lower the conductivity, and greatly if their masses differ widely.", "The conductivity is a mean over directions, for the perfect lattice as it is at 0 K, whether or not that survives to this temperature.", "The force constants were fitted to the forces in 108 randomly displaced supercells, with Born charges found by perturbation theory with r²SCAN.", "The strongest bonds set the cubic forces' share, which says little of a loosely held atom.", "The carriers' medians are weighted by the heat that each mode carries, and that of the free path needn't be the product of the other two. These medians follow whichever modes still carry the heat, so more scattering can raise them.", "The carriers' speed along a direction is only its part that way, and the figures that name no direction are of the mean.", "Branches are counted from the lowest at each wavevector.", "The phonons' mesh has 2,025 wavevectors, and a listed mode's share of the heat is that of all its equivalent wavevectors together. The modes nearest Γ also stand for the longer waves that the mesh misses, so their shares, and those of the lowest frequencies, depend on the mesh. The four-phonon rates are sampled at random, so the lifetime and share of a mode that is scattered mostly that way can be far off.", "Tunnelling between branches is in the conductivity, and is left out of the shares of the heat and of the medians.", "The grains' walls are taken to scatter every phonon. The values by axis within one grain have the bulk crystal's tunnelling.", "Wavevectors q are in the reciprocal axes of the conventional cell.", "The remaining notes are on the crystal's structure and ground state.", "The gap in r²SCAN+rVV10 is typically 20 to 30% too narrow, by our tests."], "caution": "Some of these results are doubtful; see the notes after them.", "structure": {"origin_choice": 2, "cell": {"a": 4.531, "c": 7.699}, "sites": [["K", "2c", 0.25, 0.25, 0.3595], ["Mg", "2a", 0.75, 0.25, 0], ["As", "2c", 0.25, 0.25, 0.8081]], "relaxed_in": "r²SCAN+rVV10", "starting_structure": "a calculated one from the Materials Project"}, "values": {"conductivity_W_per_m_K": 2.3, "conductivity_by_axis_W_per_m_K": {"a": 2.9, "b": 2.9, "c": 1.1}, "isotopically_pure_conductivity_W_per_m_K": 2.3, "conductivity_in_100_nm_grains_W_per_m_K": 1.9, "conductivity_by_axis_within_one_100_nm_grain_W_per_m_K": {"a": 2.4, "b": 2.4, "c": 0.87}, "frequency_below_which_heat_is_carried_in_100_nm_grains_cm-1": {"50%": 74, "90%": 229}, "percent_of_heat_by_the_lowest_three_branches_in_100_nm_grains": 70, "lattice_thermal_diffusivity_mm2_per_s": 1.5, "isochoric_heat_capacity_MJ_per_m3_K": 1.55, "heat_carriers": {"median_free_path_nm": 11, "median_speed_km_per_s": 2.5, "median_lifetime_ps": 4.0, "percent_of_heat_capacity_that_carries_half_the_heat": 2.8}, "heat_carriers_along_the_best_direction": {"median_speed_km_per_s": 2.0, "median_lifetime_ps": 4.0, "percent_of_heat_capacity_that_carries_half_the_heat": 1.8}, "heat_carriers_along_the_worst_direction": {"median_speed_km_per_s": 1.3, "median_lifetime_ps": 4.0, "percent_of_heat_capacity_that_carries_half_the_heat": 0.94}, "frequency_below_which_heat_is_carried_cm-1": {"50%": 66, "90%": 206}, "percent_of_heat_by_frequency_cm-1": {"0 to 50": 35, "50 to 100": 40, "100 to 150": 13, "150 to 200": 1, "200 to 250": 5, "250 to 300": 4, "over 300": 1}, "percent_of_heat_by_branch": {"1": 26, "2": 24, "3": 24, "4": 2, "5": 2, "6": 2, "7 to 18": 20}, "modes_that_carry_the_most_heat": [{"branch": 3, "at": "q = (1/15, 0, 0)", "equivalent_wavevectors": 4, "frequency_cm-1": 25, "speed_km_per_s": 5.0, "lifetime_ps": 33, "percent_of_heat": 3.7}, {"branch": 3, "at": "q = (1/15, 0, 1/9)", "equivalent_wavevectors": 8, "frequency_cm-1": 29, "speed_km_per_s": 4.5, "lifetime_ps": 15, "percent_of_heat": 2.2}, {"branch": 2, "at": "q = (1/15, 1/15, 0)", "equivalent_wavevectors": 4, "frequency_cm-1": 23, "speed_km_per_s": 3.3, "lifetime_ps": 50, "percent_of_heat": 2.1}, {"branch": 2, "at": "q = (1/15, 1/15, 1/9)", "equivalent_wavevectors": 8, "frequency_cm-1": 26, "speed_km_per_s": 3.1, "lifetime_ps": 29, "percent_of_heat": 1.9}, {"branch": 1, "at": "q = (1/15, 0, 1/9)", "equivalent_wavevectors": 8, "frequency_cm-1": 18, "speed_km_per_s": 2.6, "lifetime_ps": 29, "percent_of_heat": 1.5}, {"branch": 2, "at": "q = (1/15, 0, 1/9)", "equivalent_wavevectors": 8, "frequency_cm-1": 19, "speed_km_per_s": 2.9, "lifetime_ps": 18, "percent_of_heat": 1.2}, {"branch": 3, "at": "q = (2/15, 1/15, 1/9)", "equivalent_wavevectors": 16, "frequency_cm-1": 55, "speed_km_per_s": 4.4, "lifetime_ps": 5.0, "percent_of_heat": 1.1}, {"branch": 1, "at": "q = (1/15, 0, 0)", "equivalent_wavevectors": 4, "frequency_cm-1": 11, "speed_km_per_s": 2.3, "lifetime_ps": 47, "percent_of_heat": 1.1}], "heat_capacity_weighted_anharmonic_linewidth_percent_of_frequency": 3.1, "cubic_forces_at_classical_thermal_displacements_percent_of_harmonic": 26, "four_phonon_percent_of_heat_carrying_phonons_scattering": 18, "tunnelling_percent_of_conductivity": 5}, "ground_state": {"method": "r²SCAN+rVV10", "program": "dft", "energy_above_hull_meV_per_atom": 0, "magnetic_order": "none"}, "notes_on_the_results": {"notes": ["The conductivity would be 29% higher without four-phonon scattering, and 3% lower in the relaxation-time approximation.", "Our own correction for the longest sound waves, which phono3py's mesh samples poorly, gives 7% of the conductivity.", "Tunnelling isn't calculated again for the mean values without four-phonon scattering, with one isotope of each element and in grains, but is held at 0.12 W/(m K).", "By the fitted force constants, the lowest optical mode at Γ is 104 cm⁻¹, moving the atoms mostly perpendicular to c, with 84% of its kinetic energy on K and 16% on As; and the lowest mode of the waves that double the cell, at Z, is 33 cm⁻¹, moving the atoms mostly perpendicular to c, with 63% of its kinetic energy on As, 20% on Mg and 16% on K. Under 40 cm⁻¹ the fit can be off by tens of cm⁻¹, and can hide a weak instability.", "A separate calculation of its harmonic spectrum, by frozen waves, found no imaginary mode at its own wavevectors."]}, "run_times": {"this_property": ["Drawing of randomly displaced supercells: 1 s on 4 vCPUs (AMD EPYC).", "r²SCAN+rVV10 single point, 58 runs: from 7 s (30 atoms, 2×2×2 k-mesh) to 24 s (30 atoms, 3×3×3 k-mesh) on 16 vCPUs, summing to 9.7 min.", "r²SCAN+rVV10 single point, 54 runs: from 10 s (18 atoms, 12 k-points) to 26 s (24 atoms, 12 k-points) on 4 vCPUs (AMD EPYC), summing to 16 min.", "r²SCAN DFPT permittivity and Born charges with their ground state (6 atoms, 100 k-points, further k-points of its own for the field's response): 43 s on 4 vCPUs (AMD EPYC).", "phono3py and FourPhonon, phonon Boltzmann transport with three-phonon scattering and randomly sampled four-phonon processes, after a fit of force constants to given forces (6 atoms, 2,025 three-phonon q-points): 4.7 min on 16 vCPUs (AMD EPYC).", "Together these used 4.9 vCPU-hours."]}}